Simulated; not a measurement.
{"formula": "KMnSnI5", "space_group": "C2/c", "property": "altermagnetism and spin splitting", "method": {"name": "r²SCAN+U+rVV10 (U = 1.7 eV on Mn)", "program": "dft", "known_error": "Its classing of a given order agreed with a second analysis for all 137 antiferromagnets in our tests, so it is as sure as the calculated order and structure."}, "notes": ["These values belong to the calculated collinear order, which may well not be the real one, and another order would have others.", "The values leave out spin–orbit coupling.", "The remaining notes are on the crystal's structure and ground state.", "In our tests on five chlorides and bromides, the gap in r²SCAN with a U was up to 1.5 eV too narrow.", "With spin–orbit coupling a gap in r²SCAN+U+rVV10 is usually too narrow, so it needn't be nearer the real one than the gap without.", "r²SCAN+U+rVV10 can choose the wrong magnetic order, or give one to a crystal that really has none."], "values": {"is_altermagnet": false, "largest_spin_moment_within_a_sphere_μB": 4.51}, "structure": {"cell": {"a": 10.123, "b": 13.364, "c": 11.092, "beta": 113.36}, "sites": [["K", "4e", 0, 0.3591, 0.25], ["Mn", "4e", 0, 0.6828, 0.25], ["Sn", "4a", 0, 0, 0], ["I", "4e", 0, 0.099, 0.25], ["I", "8f", 0.1372, 0.209, 0.6283], ["I", "8f", 0.1774, 0.4332, 0.9532]], "relaxed_in": "r²SCAN+U+rVV10 (U = 1.7 eV on Mn)", "starting_structure": "a calculated one from the Alexandria database"}, "ground_state": {"method": "r²SCAN+U+rVV10", "program": "dft", "energy_above_hull_meV_per_atom": 58, "magnetic_order": "antiferromagnetic"}, "notes_on_the_results": {"notes": ["In the calculated order, spins are opposed in all of the Mn–Mn pairs at 6.11 Å and in all at 7.39 Å. The real crystal's pattern can be another.", "It isn't an altermagnet, since an inversion takes one spin's atoms to the other's, which makes the two spins' bands the same at every k-point. None of the orders that were searched is one."]}}